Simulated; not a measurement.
{"formula": "Cu2SeCl2", "space_group": "C2/c", "property": "optical response and colour of a metal", "method": {"name": "r²SCAN", "program": "dft", "known_error": "In our tests on 21 metals, its reflectance near 633 nm missed the measured one by 4 percentage points in the median, but by 19 to 28 in copper, TiN and AuAl₂, and in an earlier test by 38 in VN."}, "notes": ["The spectrum is that of independent particles, without local fields or spin–orbit coupling. The free electrons' damping isn't calculated, but taken as 0.1 eV. The transitions between bands are smeared by 0.1 eV, and their lifetimes, which would smooth peaks and dips, are left out.", "A reflectance is a flat surface's at normal incidence, and the colour is that of its mirror reflection in daylight. They and ε are means over polarisations. The film is free-standing and has that mean ε, and the sunlight is AM1.5G. The sphere is far smaller than the wavelength, and a value for a range is a mean over photon energy.", "r²SCAN puts the filled d bands of Cu too high, so any transitions from them begin too low, in a true metal by some tenths of an eV.", "The lowest plasmon is taken as the first energy at which ε₁ rises through zero with an ε₂ under 2, or under 5 if that zero is sharp. The strongest peak of energy loss can lie far higher. Over 8 eV ε₁ often grazes zero, so the plasmon can be many eV wide, and another zero could have counted. Its energy hasn't been tested against measurement.", "The remaining notes are on the crystal's structure and ground state.", "r²SCAN binds monovalent Cu in halides too weakly against divalent Cu and the metal, by 0.3 to 0.5 eV for each Cu atom in our tests against measurement. So it makes the real CuCl, CuBr and CuI unstable, and halides with less Cu too stable."], "values": {"unscreened_plasma_energy_of_free_electrons_eV": 2.25, "least_unscreened_plasma_energy_over_polarisations_eV": 1.32, "polarisation_of_plasmon_and_onset": "in the direction in which the crystal conducts best", "lowest_plasmon_eV": 20.47, "interband_onset_eV": null, "reflectance_percent": {"450 nm": 19, "550 nm": 36, "633 nm": 36, "650 nm": 37}, "permittivity_at_633_nm": {"ε1": -0.52, "ε2": 5.4}, "interband_ε2": {"0.5 eV": 19, "0.75 eV": 28, "1 eV": 13, "1.25 eV": 11, "1.5 eV": 8.0, "2 eV": 5.3, "3 eV": 2.6, "5 eV": 2.5}, "plasmonic_quality_−ε1/ε2_at_633_nm": 0.1, "colour_CIELAB": {"L*": 65, "a*": -6, "b*": 20, "C*": 21}, "sunlight_absorbed_by_an_opaque_piece_percent": 63, "daylight_through_a_10_nm_film_percent": 62, "width_of_hyperbolic_range_eV": 0.11, "absorption_of_a_small_sphere_in_water_um2_per_um3": {"400 to 700 nm": 27, "700 to 1350 nm": 10}, "mean_interband_ε2_from_800_to_2500_nm": 16}, "structure": {"cell": {"a": 12.042, "b": 5.744, "c": 6.151, "beta": 114.34}, "sites": [["Cu", "8f", 0.1111, 0.2372, 0.0427], ["Se", "4e", 0, 0.0522, 0.25], ["Cl", "8f", 0.1691, 0.4267, 0.7692]], "relaxed_in": "r²SCAN", "starting_structure": "a calculated one from the Alexandria database"}, "ground_state": {"method": "r²SCAN", "program": "dft", "energy_above_hull_meV_per_atom": 34, "magnetic_order": "none"}, "notes_on_the_results": {"notes": ["The free electrons' plasma energy is 2.25 eV (2.6 along b, 2.6 at 7° from c and 1.3 nearly perpendicular to the bc plane). The plasmon is given for light polarised in the direction in which the crystal conducts best. That polarisation's ε₁ first rises through zero at 1.17 eV, but with an ε₂ of 6.0 that is too damped to count as a plasmon. The lowest zero that is sharp, or has little loss, is the plasmon at 20.47 eV.", "For light polarised in the direction in which the crystal conducts best, the ε₂ of the transitions between bands is already over 1 at 0.3 eV, the lowest energy that is looked at, so no onset is given. A clear window, in which it stays under 1 just above the plasmon, is looked for only where the plasmon lies under 5 eV.", "At 633 nm, by axis, ε is −7.6 + 8.0i at 20° from c, 1.5 + 4.8i along b and 4.6 + 3.5i at 44° from a. Depending on the polarisation, the reflectance runs from 19 to 64%, a contrast of 45 points.", "Between 0.5 and 5 eV, a small sphere of it in water absorbs with its most prominent peak at 2.60 eV, where its cross-section for each volume is 41 μm² per μm³ and ε is −2.8 + 3.5i for the polarisation that absorbs most. The sphere's plasmon needs ε₁ near −3.5 and a small ε₂.", "From 0.76 eV to 0.87 eV the crystal is hyperbolic: ε₁ is negative for one polarisation and positive for another, and in both larger in size than ε₂. The loss matters least at 0.79 eV, where ε is −10 + 8.6i along b and 4.4 + 3.5i nearly perpendicular to the bc plane. Its lower end is set by the positive ε₁, and just beyond it ε is 3.8 + 4.0i nearly perpendicular to the bc plane. Its upper end is set by the negative ε₁, and just beyond it ε is −6.5 + 6.6i along b."]}, "run_times": {"this_property": ["r²SCAN single point with independent-particle optics (10 atoms, 300 k-points, 150-point k-mesh for the optics, 127 bands, k·p interpolation between the k-points): 1.8 min on 4 vCPUs (Intel Xeon)."]}}